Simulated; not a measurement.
{"title": "The binding of C–S pairs in Mo", "host": {"structure": "body-centred cubic", "space_group": "Im-3m (229)", "sites_in_the_supercell": 108, "its_shortest_side_Å": 13.4}, "method": "Plane-wave PAW DFT in VASP 6.6.1, at 0 K and with no zero-point energy, in one periodic supercell of the ideal crystal. The learned potential PET-MAD proposed starts, and r²SCAN relaxed them. PBEsol and RPBE are single points on those structures, scaled to each one's own volume, and might themselves prefer others. All three share r²SCAN's corrections for a denser k-mesh and for elastic images. Relaxations were at a fixed lattice, at 420 eV on a 2×2×2 Γ-centred mesh. The pairs' began shaken, and any symmetry that they nearly ended with was then made exact. The guests' values are from final single points at 500 eV, on a 3×3×3 Γ-centred mesh, with Gaussian smearing of 0.2 eV extrapolated to none. The denser mesh is 5×5×5 Γ-centred, with r²SCAN's density held, so VASP warns of its stress and forces, which aren't used. The potential relaxed 57 placings of the pair, and r²SCAN 5 of those: the nearest few, and the potential's lowest. So a lower form, or a bound one further apart, can have been missed. Of the forms that the potential's lowest led to, 1 lay over 0.12 eV above r²SCAN's lowest at the relaxations' settings, and went no further. Sites are compared without the correction for images, with a replaced atom going to the bulk. No run with a guest had spin.", "definitions": "A binding energy is the total energy of the two lone guests' cells, less that of the pair's cell and the perfect one, so it's positive where they attract. It's corrected for each cell's elastic energy with its periodic images, by point dipoles in an anisotropic continuum, from r²SCAN's stresses and stiffness in all three methods. Each guest is on the site that r²SCAN found lowest for it alone, of those listed as tried, and may shift in a pair. Only the lowest place of each sort is given, and another, such as a second kind of void, can lie within 0.03 eV. The host lacks only the atoms that the guests replace. No further vacancy, antisite or third guest takes part, and nothing precipitates, though any of those may lie far lower. Spins are collinear, with no spin–orbit coupling. A relaxation volume is that by which the free crystal would swell, and a moment is that in the atom's own sphere. A guest's neighbours are the host's atoms up to 0.35 Å beyond its nearest. A lone guest's offset of under 0.1 Å from its site may only be left from a shaken start.", "lab_check": "Pairs of a substitutional and an interstitial guest missed our mark against measurements. For O with Ti, V and Ta in Nb, r²SCAN binds too weakly by 0.19, 0.14 and 0.24 eV (27, 25 and 80%), so its mean error is 37% of their mean binding, where the mark was 30%. The signs and the order are right. Those measurements (Lauf and Altstetter, Acta Metall. 27, 1979) rest on a model of trapping in alloys of a few per cent. No other host, and no interstitial but O, was checked.", "known_errors": "The cell's size is probably the largest error. Going from 108 to 256 atoms moved r²SCAN's binding energy of the closest pair by 0.004 eV (2%) for Al–Al in Cu and 0.005 (10%) for Cu–Cu in Al, but by 0.08 (48%) for Ti–O in Al, whose greatest fell by 0.06 (60%). So one of under about 0.1 eV may be the cell's, even where the methods agree. Relaxing at the coarser settings can leave 0.02 eV, which is 20% of a weak binding of 0.1 eV. In five cases, denser meshes moved r²SCAN's by up to 0.024 eV (at most 14% of a case's largest), and the other two methods', with the shared correction, by up to 0.04 (at most 42%). In two, a higher cutoff with harder datasets moved them by up to 0.008 eV (5%). Those tests moved a lone guest's relaxation volume by up to 1.3 Å³ (20%). A harder search with the same potential, from another seed, found no lower pair in 6 of 6 cases. All these tests were in Al or Cu, but for one of the self-consistent mesh in Mo. Halving the smearing moves a binding energy by 0.005 eV on average (5% of a weak one), and by up to 0.025. No second code has repeated these values.", "host's_volume_per_atom_Å³": {"r²SCAN": 15.7, "PBEsol": 15.36, "RPBE": 16.04}, "lone_guests_in_r²SCAN": {"C": {"site": "between the sites", "other_sites_tried_eV_above_it": {"off-centre in a vacancy of Mo": 1.43}, "neighbours_Å": "2 Mo at 1.95, 4 Mo at 2.18", "Bader_charge": -1.49, "relaxation_volume_Å³": 8.7, "principal_elastic_dipoles_eV": [8.5, 8.5, 27.2]}, "S": {"site": "in place of Mo", "other_sites_tried_eV_above_it": {"between the sites": 2.58}, "neighbours_Å": "4 Mo at 2.60, 4 Mo at 2.85", "off_its_site_Å": 0.2, "Bader_charge": -1.04, "relaxation_volume_Å³": -2.4, "principal_elastic_dipoles_eV": [-4.3, -4.1, -4.1]}}, "pairs": [{"distance_Å": 1.77, "binding_energy_eV": {"r²SCAN": 0.941, "PBEsol": 0.971, "RPBE": 0.787}, "of_which_the_corrections_eV": {"for_images": -0.031, "to_the_densest_mesh": -0.095}, "r²SCAN": {"shared_neighbours": 0, "change_in_relaxation_volume_Å³": -3.4, "host's_largest_move_Å": 0.15, "C": {"neighbours_Å": "1 Mo at 2.13, 4 Mo at 2.23", "Bader_charge": -1.24}, "S": {"neighbours_Å": "4 Mo at 2.40, 1 Mo at 2.70", "off_its_site_Å": 0.6, "Bader_charge": -0.66}}}, {"distance_Å": 2.79, "binding_energy_eV": {"r²SCAN": 0.108, "PBEsol": -0.066, "RPBE": 0.042}, "of_which_the_corrections_eV": {"for_images": 0.001, "to_the_densest_mesh": -0.057}, "r²SCAN": {"shared_neighbours": 0, "change_in_relaxation_volume_Å³": 2.2, "host's_largest_move_Å": 0.36, "C": {"neighbours_Å": "2 Mo at 1.94, 1 Mo at 2.14, 2 Mo at 2.15", "Bader_charge": -1.36}, "S": {"neighbours_Å": "2 Mo at 2.40, 2 Mo at 2.70", "off_its_site_Å": 0.47, "Bader_charge": -0.98}}}, {"distance_Å": 3.69, "binding_energy_eV": {"r²SCAN": 0.24, "PBEsol": 0.213, "RPBE": 0.215}, "of_which_the_corrections_eV": {"for_images": -0.008, "to_the_densest_mesh": -0.047}, "r²SCAN": {"shared_neighbours": 0, "change_in_relaxation_volume_Å³": 0.4, "host's_largest_move_Å": 0.39, "C": {"neighbours_Å": "1 Mo at 1.94, 1 Mo at 1.96, 2 Mo at 2.16, 2 Mo at 2.23", "Bader_charge": -1.49}, "S": {"neighbours_Å": "2 Mo at 2.52, 2 Mo at 2.57", "off_its_site_Å": 0.3, "Bader_charge": -1.03}}}], "greatest_binding_energy_of_these_eV": {"r²SCAN": 0.941, "PBEsol": 0.971, "RPBE": 0.787}, "the_methods'_agreement": {"the_closest_form": "attracts in r²SCAN, PBEsol and RPBE", "each_method's_lowest_form": "attracts in r²SCAN, PBEsol and RPBE", "methods_that_prefer_another_form_than_r²SCAN's_by_over_0.02_eV": "none"}, "pairing_constant": {"about": "The number of pairs over the product of the lone guests' numbers, all three counted per host atom, in a dilute solution at equilibrium. It's summed over the listed forms that bind, each by its number of orientations, and has no vibrational or magnetic entropy, so it's good only to an order of magnitude at best. It's less sure where a lone guest rattles on its site, as F does in Cu, whose 24 orientations could as well count as one. The guests may not move fast enough to reach it.", "log10_at_100_°C": {"r²SCAN": 12.2, "PBEsol": 12.6, "RPBE": 10.2}, "log10_at_400_°C": {"r²SCAN": 6.6, "PBEsol": 6.8, "RPBE": 5.4}}, "atoms_near_r²SCAN's_lowest_pair_Å": "C 0.00 0.00 0.00; S 0.00 0.00 1.77; Mo 0.00 0.00 -2.13; Mo -1.55 1.55 -0.39; Mo -1.55 -1.55 -0.39; Mo 1.55 -1.55 -0.39; Mo 1.55 1.55 -0.39; Mo -1.56 -1.56 2.73; Mo 1.56 -1.56 2.73; Mo -1.56 1.56 2.73; Mo 1.56 1.56 2.73; Mo 0.00 0.00 4.48; Mo -3.21 0.00 1.16; Mo 0.00 3.21 1.16; Mo 0.00 -3.21 1.16; Mo 3.21 0.00 1.16", "doubts": ["Some of these results are doubtful; see the notes after them."], "notes_on_the_results": {"doubts": ["r²SCAN's binding energy is still +0.24 eV in the farthest form, so further shells, and the guests' periodic images, may matter too.", "At 2.79 Å, the correction to the densest mesh is over half the size of r²SCAN's binding energy, and a denser one could change it again. The methods share that correction, so their agreement doesn't test it."]}, "run_times": ["a reference's energy against its size, by r²SCAN in VASP (1 atoms): 62 s on 32 vCPUs (AMD EPYC).", "a reference's energy against its size, by PBEsol in VASP (1 atoms): 46 s on 32 vCPUs (AMD EPYC).", "a reference's energy against its size, by RPBE in VASP (1 atoms): 48 s on 32 vCPUs (AMD EPYC).", "a relaxation by r²SCAN at the quick settings, in VASP, 14 runs (108 to 109 atoms): 2,053 to 19,605 s each on 32 vCPUs (AMD EPYC, Intel Xeon).", "the strained host, for its stiffness, by r²SCAN in VASP, 6 runs (1 atoms): 311 to 1,766 s each on 32 vCPUs (AMD EPYC).", "tests of the perfect cell for a distortion and a moment, by r²SCAN in VASP (108 atoms): 12,443 s on 32 vCPUs (AMD EPYC).", "a single point by r²SCAN at the final settings, and on a denser mesh with its density held, in VASP, 9 runs (108 to 109 atoms): 4,574 to 17,580 s each on 32 vCPUs (AMD EPYC, Intel Xeon).", "a search with the learned potential PET-MAD, 9 runs: 36 to 152 s each on 8 vCPUs (AMD EPYC, Intel Xeon).", "a single point by PBEsol at the final settings, in VASP, 6 runs (108 to 109 atoms): 833 to 3,124 s each on 32 vCPUs (AMD EPYC, Intel Xeon).", "a single point by RPBE at the final settings, in VASP, 6 runs (108 to 109 atoms): 1,173 to 4,532 s each on 32 vCPUs (AMD EPYC, Intel Xeon)."]}